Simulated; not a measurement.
{"reaction": "TaF2Cl3 → TaFCl3 + F", "what": "Loss of F from trichlorodifluorotantalum as a radical, in the gas", "about": "Each species is calculated as one uncharged molecule in vacuum, in its lowest form found, whatever its form in a real solid, liquid or vapour. Molecules are chosen to fill series, and some have never been made.", "series": ["Loss of X from TaCl3X2 as a radical, in the gas", "Loss of F from TaFₙCl₅₋ₙ as a radical, in the gas"], "method": {"program": "The DFT code, in Gaussian basis sets, with all electrons and scalar relativity (X2C).", "structures": "Shapes, conformers and spins were searched with the learned potential OrbMol-v2. The lowest few of each spin were then relaxed in PBE0-D3(BJ), which also gave the harmonic vibrations. That used x2c-TZVPPall on C and H, and the energies' basis on other atoms.", "energies": "Single points on those structures, each with a search for lower electronic states, in x2c-TZVPPall (quadruple zeta from K on) with added diffuse functions, and with no counterpoise correction. Open shells are unrestricted, and so is a singlet where that lowers it. Each species has the spin that is lowest in ωB97M-V, which is the main method. ωB97M(2) is a double hybrid. Its second-order term can fail badly for a partly filled d shell, above all in the first row.", "CCSD(T)": "On restricted Hartree–Fock orbitals, in x2c-TZVPPall, plus MP2's change on going to x2c-QZVPPall with added diffuse functions. Hf to Hg instead have cc-pwCVTZ-PP and cc-pwCVQZ-PP, with core potentials. The valence is correlated, with any shells just under it, and the rest is frozen. It isn't extrapolated to a complete basis.", "thermal_terms": "An ideal gas at 1 bar, of rigid rotors with PBE0-D3(BJ)'s unscaled harmonic vibrations. The entropy of modes under about 100 cm⁻¹ is damped by Grimme's formula. Only one conformer counts, so entropies and free energies of floppy molecules are rough. All the methods share these terms, and the spin–orbit shift.", "charges_and_bond_orders": "Intrinsic charges and spin populations come from the DFT code's own form of intrinsic atomic orbitals, and bond orders are Wiberg–Mayer indices in similar orbitals.", "spin_orbit_coupling": "Its shift is that of self-consistent two-component PBE0, in a triple-zeta basis with spin–orbit core potentials on heavy atoms. A light degenerate radical has its first-order lowering instead, and a free F, Cl or Br atom has its hydride's shift plus that lowering (an atom's from the DFT code's built-in PBE atom)."}, "check_against_measurements": "On 30 measured transition metals' bond enthalpies (nearly all to F, Cl or methyl, and none of them to Zr or Hf), ωB97M-V is off by a mean of 18 kJ/mol (4.8%), and passes the marks that were set beforehand. Its changes between like molecules are 23% off, and 47 of the 49 clear ones have the right sign. The other methods' mean errors are PBE0-D3(BJ) 3.7%, r²SCAN-D4 6.2%, ωB97M(2) 5.3%, CCSD(T) 3.8% on 25. CCSD(T)'s leaves out 1 case with a free Cu atom or opposed spins, withheld by a rule made after this check showed that such values can be far off.", "check_of_the_search": "Of 139 random reactions that were searched again, with 2.5 times the effort and other random starts, 0 of 263 species and 2 of 32 saddles came out over 4 kJ/mol lower. The largest fall in a barrier was 41 kJ/mol (13%). The reaction enthalpies moved by a mean of 0.1 kJ/mol (0.04%). That leaves out 1 whose repeat hadn't ended.", "products_less_reactants": {"enthalpy_at_298_K_kJ_per_mol": {"ωB97M-V": 531.5, "PBE0-D3(BJ)": 525.8, "r²SCAN-D4": 550.9, "ωB97M(2)": 539.6, "CCSD(T)": 543.7}, "agreement": "The 5 values agree on its sign. They span 25 kJ/mol, or 5% of ωB97M-V's.", "its_parts_kJ_per_mol": {"ωB97M-V electronic energy": 539.2, "spin–orbit shift": -4.4, "PBE0-D3(BJ) zero-point energy": -6.9, "heating to 298 K": 3.6}, "PBE0-D3(BJ)_entropy_at_298_K_J_per_mol_K": 162, "ωB97M-V_Gibbs_energy_at_1_bar_kJ_per_mol": {"298 K": 483, "500 K": 450, "700 K": 417}, "D3(BJ)_dispersion's_part_of_PBE0's_value_kJ_per_mol": 3.1}, "the_broken_bond_in_PBE0-D3(BJ)": {"ligand": "F", "distances_Å": {"Ta–F": 1.872}, "bond_order": 0.82, "relaxed_force_constant_N_per_m": 439, "ligand's_intrinsic_charge_e": -0.46, "ligand's_Bader_charge_e": -0.67, "electronic_energy_to_part_the_unrelaxed_fragments_kJ_per_mol": 620, "their_relaxation_afterwards_kJ_per_mol": {"the rest": -87, "the ligand": 0}}, "ceilings_on_the_rate": {"method": "A rough ceiling, as no path was searched: the equilibrium constant, times the rate at which the two products would rejoin if every collision of hard spheres 5 Å across did so, and at most kT/h. A barrier to rejoining, a change of spin or the need to line up makes the real rate lower, perhaps by powers of ten. It's the forward rate alone, in the high-pressure limit, so a small molecule at a reactor's pressure can be far slower, and a surface far faster. The rates aren't checked against measurements, and an error of 10 kJ/mol changes one 8-fold at 300 °C. The methods share their entropies, whose error can be tenfold too, and isn't in the spread.", "200 °C": {"log10_of_the_rate_per_s": {"ωB97M-V": -40.2, "PBE0-D3(BJ)": -39.6, "r²SCAN-D4": -42.4, "ωB97M(2)": -41.1, "CCSD(T)": -41.6}, "spread_across_methods_in_powers_of_ten": 2.8, "in_ωB97M-V": {"set_by": "the products' parting", "ΔH_kJ_per_mol": 532, "log10_of_the_prefactor_of_exp(−ΔH/RT)_per_s": 18.5}}, "300 °C": {"log10_of_the_rate_per_s": {"ωB97M-V": -30.0, "PBE0-D3(BJ)": -29.5, "r²SCAN-D4": -31.8, "ωB97M(2)": -30.8, "CCSD(T)": -31.1}, "spread_across_methods_in_powers_of_ten": 2.3, "in_ωB97M-V": {"set_by": "the products' parting", "ΔH_kJ_per_mol": 532, "log10_of_the_prefactor_of_exp(−ΔH/RT)_per_s": 18.4}}, "400 °C": {"log10_of_the_rate_per_s": {"ωB97M-V": -22.9, "PBE0-D3(BJ)": -22.4, "r²SCAN-D4": -24.4, "ωB97M(2)": -23.5, "CCSD(T)": -23.8}, "spread_across_methods_in_powers_of_ten": 1.9, "in_ωB97M-V": {"set_by": "the products' parting", "ΔH_kJ_per_mol": 532, "log10_of_the_prefactor_of_exp(−ΔH/RT)_per_s": 18.4}}}, "species": [{"species": "TaF2Cl3", "name": "trichlorodifluorotantalum", "formula": "Cl3F2Ta", "spin": "singlet", "starts_relaxed": {"by the learned potential": 16, "by DFT, until clearly higher": 4}, "in_PBE0-D3(BJ)": {"bonds_to_the_centre": [{"ligand": "F", "count": 2, "distances_Å": {"Ta–F": 1.872}, "bond_order": 0.82, "relaxed_force_constant_N_per_m": 439, "ligand's_intrinsic_charge_e": -0.46}, {"ligand": "Cl", "count": 3, "distances_Å": {"Ta–Cl": 2.264}, "bond_order": 1.05, "relaxed_force_constant_N_per_m": 262, "ligand's_intrinsic_charge_e": -0.25}], "angles_degrees": {"Cl–Ta–Cl": [120], "Cl–Ta–F": [90], "F–Ta–F": [180]}, "centre's_charge_e": {"intrinsic": 1.66, "Bader": 2.85}, "dipole_moment_D": 0.0, "highest_filled_level_eV": -10.12, "orbital_gap_eV": 7.2, "zero_point_energy_kJ_per_mol": 21.8, "entropy_at_298_K_J_per_mol_K": 381, "strongest_harmonic_infrared_bands_[cm⁻¹,km/mol]": [[155, 2], [169, 45], [415, 208], [654, 223]], "atoms_Å": "Ta 0.000 0.000 0.000; F -0.226 -1.320 -1.307; F 0.225 1.320 1.308; Cl 2.240 -0.324 -0.057; Cl -1.281 -1.200 1.430; Cl -0.960 1.524 -1.373"}}, {"species": "TaFCl3", "name": "trichlorofluorotantalum", "formula": "Cl3FTa", "spin": "doublet", "⟨S²⟩_in_ωB97M-V": 0.752, "starts_relaxed": {"by the learned potential": 16, "by DFT, until clearly higher": 6}, "in_PBE0-D3(BJ)": {"bonds_to_the_centre": [{"ligand": "F", "count": 1, "distances_Å": {"Ta–F": 1.851}, "bond_order": 0.88, "relaxed_force_constant_N_per_m": 471, "ligand's_intrinsic_charge_e": -0.44}, {"ligand": "Cl", "count": 3, "distances_Å": {"Ta–Cl": 2.27}, "bond_order": 1.05, "relaxed_force_constant_N_per_m": 276, "ligand's_intrinsic_charge_e": -0.3}], "angles_degrees": {"Cl–Ta–Cl": [101, 126], "Cl–Ta–F": [100, 130]}, "centre's_charge_e": {"intrinsic": 1.35, "Bader": 2.35}, "centre's_intrinsic_spin_population": 0.92, "dipole_moment_D": 0.25, "highest_filled_level_eV": -6.0, "orbital_gap_eV": 3.1, "zero_point_energy_kJ_per_mol": 14.8, "entropy_at_298_K_J_per_mol_K": 384, "strongest_harmonic_infrared_bands_[cm⁻¹,km/mol]": [[110, 9], [167, 6], [396, 86], [402, 111], [684, 122]], "atoms_Å": "Ta 0.000 0.000 0.000; F -0.536 1.445 -1.025; Cl -0.913 0.553 2.003; Cl 2.079 -0.675 0.626; Cl -0.646 -1.717 -1.337"}}, {"species": "F", "name": "fluorine atom", "formula": "F", "smiles": "[F]", "spin": "doublet", "⟨S²⟩_in_ωB97M-V": 0.752}], "run_times": ["search over shapes, conformers and spins, with the learned potential OrbMol-v2, 2 runs (5 to 6 atoms): 24 to 26 s each on 4 vCPUs (AMD EPYC).", "PBE0-D3(BJ) relaxations and vibrations, in the DFT code, 3 runs (1 to 6 atoms): 4 to 2,432 s each on 4 vCPUs (AMD EPYC).", "single points in four functionals, with PBE0's charges and bond orders, in the DFT code, 3 runs (1 to 6 atoms): 3 to 163 s each on 4 vCPUs (AMD EPYC).", "PBE0 single points without and with spin–orbit coupling, in the DFT code, 3 runs (2 to 6 atoms): 3 to 85 s each on 4 vCPUs (AMD EPYC).", "CCSD(T) in a triple-zeta basis, and MP2 in a quadruple-zeta one, in the DFT code, 2 runs (5 to 6 atoms): 77 to 196 s each on 16 vCPUs (AMD EPYC).", "CCSD(T) in a triple-zeta basis, and MP2 in a quadruple-zeta one, in the DFT code (1 atoms): 4 s on 4 vCPUs (AMD EPYC).", "PBE0-D3(BJ) single points of the two unrelaxed fragments, in the DFT code (5 atoms): 28 s on 4 vCPUs (AMD EPYC)."]}